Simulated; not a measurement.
{"formula": "Ba3MgTa2O9", "space_group": "P-3m1", "property": "the band gap as a Kohn–Sham gap plus an explicit derivative discontinuity", "method": {"name": "the GLLB-SC potential, starting from the crystal as relaxed in r²SCAN", "program": "GPAW 26.7.0", "run_in": "GLLB-SC", "in_general": "Kuisma and colleagues' potential (2010) models exact exchange, and jumps when an electron is added. It runs self-consistently on the ground state's structure, in any antiferromagnetic order, without spin–orbit coupling. Against measured gaps (Tran and Blaha's list, 2017), at measured cells, ours err by 0.35 eV without bias for 29 common s–p semiconductors. They average 0.8 eV too high for 19 wide-gap insulators, and 0.9 too low for four copper(I) compounds. GPAW gives the levels and the discontinuity, and our own scripts find the band edges. Any check in JDFTx uses pseudopotentials from an atomic solver of our own, since it can't read GPAW's files."}, "values": {"band_gap_in_GLLB-SC_in_eV": 5.91, "excess_of_the_least_direct_gap_over_the_band_gap_in_GLLB-SC_in_eV": 0.11}, "structure": {"cell": {"a": 5.781, "c": 7.102}, "sites": [["Ba", "1a", 0, 0, 0], ["Ba", "2d", "1/3", "2/3", 0.3363], ["Mg", "1b", 0, 0, 0.5], ["Ta", "2d", "1/3", "2/3", 0.823], ["O", "3e", 0.5, 0, 0], ["O", "6i", 0.1719, 0.8281, 0.6752]], "relaxed_in": "r²SCAN", "starting_structure": "a measured one from the Crystallography Open Database"}, "notes_on_the_results": {"notes": ["Band gap in GLLB-SC, by GPAW, on the structure that r²SCAN gave: 5.91 eV, indirect, from A to Γ. The least direct gap is 6.02 eV, at Γ.", "The Kohn–Sham levels lie 4.54 eV apart, and the derivative discontinuity raises the empty ones by 1.37 eV.", "Band gap in r²SCAN itself, by our DFT code in the ground state: 3.89 eV, indirect, from A to Γ."]}, "run_times": {"this_calculation": ["GPAW, GLLB-SC ground state and band-edge search (15 atoms, 4×4×4 k-mesh): 3.9 min on 16 vCPUs (AMD EPYC)."]}}